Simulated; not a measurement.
{"formula": "Cr8P5", "space_group": "Amm2", "property": "magnetic moments under pressure", "method": {"name": "r²SCAN, from cells of slightly less and more volume with the shape and atoms relaxed, at 0 K", "program": "dft", "known_error": "In our tests of r²SCAN on three strongly magnetic metals, the net moment's fall with pressure was within 12% of the measured one in two of them, but three times too small in YFe₂, and in 29 crystals whose d ln m/d ln V was 1 or more, another meta-GGA found no magnetic order in half, and typically differed by a factor of two in the rest."}, "notes": ["r²SCAN can give V, Cr or Mn moments that are too large, or that the real metal lacks, and may then make it far too soft. In one test, on ten metals in which a third or more of the atoms were of those elements and had at least 1 μB, three bulk moduli were 24 to 43% below the measured ones, and the rest within 18%.", "The remaining notes are on the crystal's structure and ground state.", "r²SCAN puts the magnetic metals Cr, Fe and Co too low in energy beside many of their compounds, so one that has been made can seem unstable, most of all where that element is among its competing phases.", "r²SCAN can give a metal moments that are too large, or that the real one lacks, and can choose the wrong order.", "r²SCAN's large moments on Cr made several metals' volumes over 5% too large in our tests."], "values": {"log_moment_slope_with_log_volume": 1.57, "hydrostatic_bulk_modulus_GPa": 85.2}, "structure": {"cell": {"a": 3.422, "b": 16.615, "c": 6.235}, "sites": [["Cr", "2a", 0, 0, 0], ["Cr", "2b", 0.5, 0, 0.3718], ["Cr", "4d", 0, 0.1071, 0.6518], ["Cr", "4d", 0, 0.2343, 0.3594], ["Cr", "4e", 0.5, 0.1365, 1.0043], ["P", "2b", 0.5, 0, 0.7487], ["P", "4d", 0, 0.0963, 0.2712], ["P", "4e", 0.5, 0.2109, 0.6351]], "relaxed_in": "r²SCAN", "starting_structure": "a guess, made by putting other elements into another crystal's structure, and relaxing or resizing it with learned potentials"}, "ground_state": {"method": "r²SCAN", "program": "dft", "energy_above_hull_meV_per_atom": 20, "magnetic_order": "antiferromagnetic"}, "notes_on_the_results": {"notes": ["With 2% less and more volume (steps of 0.02 in ln V), and the shape and atoms relaxed, in the same magnetic order, the pressure changes by +1.77 and −1.64 GPa, which is a bulk modulus of 85.2 GPa. Each 1% of volume changes a by 0.30%, b by 0.35% and c by 0.35%.", "The integral of the spin density's size, which is 1.88 μB per atom, changes by −3.21% when squeezed and by +3.06% when stretched, so d ln m/d ln V is 1.57."]}, "run_times": {"this_property": ["r²SCAN relaxation in a fixed cell, 6 runs (26 atoms, 264 k-points, spin-polarised): from 73 s to 3.5 min (both of those: 4 steps) on 16 vCPUs, summing to 12 min."]}}